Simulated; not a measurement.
{"formula": "Tl2MnSnTe4", "space_group": "I-42m", "property": "altermagnetism and spin splitting", "method": {"name": "r²SCAN+rVV10", "program": "dft", "known_error": "Its classing of a given order agreed with a second analysis for all 137 antiferromagnets in our tests, so it is as sure as the calculated order and structure."}, "notes": ["These values belong to the calculated collinear order, which may well not be the real one, and another order would have others.", "In the calculated order, spins are opposed in all of the Mn–Mn pairs at 6.98 Å and in none at 7.07 Å. The real crystal's pattern can be another.", "The values leave out spin–orbit coupling.", "The remaining notes are on the crystal's structure and ground state.", "Without a U, the gap in r²SCAN+rVV10 of a compound with moments on an open d shell can be several times too narrow.", "With spin–orbit coupling a gap in r²SCAN+rVV10 is usually too narrow, so it needn't be nearer the real one than the gap without.", "r²SCAN+rVV10 can choose the wrong magnetic order, or give one to a crystal that really has none."], "values": {"is_altermagnet": false, "largest_spin_moment_within_a_sphere_μB": 4.39}, "structure": {"cell": {"a": 8.52, "c": 7.067}, "sites": [["Tl", "4c", 0, 0.5, 0], ["Mn", "2a", 0, 0, 0], ["Sn", "2b", 0, 0, 0.5], ["Te", "8i", 0.1774, 0.1774, 0.2491]], "relaxed_in": "r²SCAN+rVV10", "starting_structure": "a measured one from the Crystallography Open Database"}, "ground_state": {"method": "r²SCAN+rVV10", "program": "dft", "energy_above_hull_meV_per_atom": 0, "magnetic_order": "antiferromagnetic"}, "notes_on_the_results": {"notes": ["It isn't an altermagnet, since a translation takes one spin's atoms to the other's, which makes the two spins' bands the same at every k-point. None of the orders that were searched is one."]}}